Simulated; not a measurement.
{"property": "binding energies and charge levels of a defect pair", "host": "rutile GeO₂", "formula": "GeO2", "space_group": "P4_2/mnm", "defect": "Al on a site of Ge next to F on a site of O", "symbol": "Al_Ge–F_O", "method": "The defects' values and the gaps are calculated by DFT, and not measured. The main ones are the hybrid HSE06's, with PBE0's and r²SCAN's beside them where those were obtained. The program is the DFT code, a plane-wave PAW code, at 420 eV, with one mean-value k-point in each supercell. In every functional the cell is held at r²SCAN's lattice, and the host's sites and the distances between them are r²SCAN's. At each charge r²SCAN relaxed many starts in the small cell (sites, bonds made or broken, spins and random moves), and the best of those in the main cell. HSE06 then relaxed the best few at the charges that might be stable, with further starts where a carrier might settle on one atom. PBE0, whose gap is wider, relaxed HSE06's lowest states again. Charged cells have Kumagai and Oba's correction (Phys. Rev. B 89, 195205), by our own code, with the static permittivity. Band edges are the perfect crystal's in the same functional, a hybrid's from a coarse mesh plus r²SCAN's change to a fine one, and they aren't shifted to the measured gap. As a check of the size, r²SCAN's lowest structures were relaxed again in the large cell. There is no spin–orbit coupling, dispersion term or vibrational energy. Each run's spin is collinear and fixed. Open shells with no net spin were tried only on dangling bonds in a covalent crystal, or where some moments had turned over by themselves. Holes on separate anions were mostly tried only with parallel spins, so their net spin is undecided.", "known_error": "Against 60 measured levels of pairs, most of them in Si and none a deep one in an oxide, this method's HSE06 missed by 0.09 eV on average and by at most 0.42, so close levels or spins may be in the wrong order, and 14 of the 60 came out metastable or at or beyond a band's edge. Against 18 measured binding energies HSE06 missed by 0.21 eV on average and by at most 0.74, nearly always binding too strongly. Other functionals' values weren't checked against measurements. Levels in wide-gap oxides and nitrides are probably less sure, since they move with the share of exact exchange. The large cell moved about 95% of r²SCAN's levels and bindings by 0.09 eV or less, though it tends to move a layered host's further. Searching 61 defects again, with three times the random moves, found a lower state in HSE06 for 5 of them, by 0.2 to 0.5 eV, and at 7 of 183 stable charges.", "definitions": "The two parts are nearest neighbours of their kinds of site, and an interstitial lies beside its partner or on an atom beside it. A binding energy is the separate parts' energy less the pair's, so it's positive where they attract. At a fixed charge the parts share it in the cheapest way that their counted states allow, which may leave a hole (h⁺) or an electron (e⁻) to the crystal. At a given Fermi level each has its own stable charge, and electrons come and go at that level. A neutral defect is the lowest of its neutral state and its charged ones with their carriers given to the crystal, at the band's edge or self-trapped. Each charge has the lowest sites, shape and spin that were found for it, so a level may join states on unlike sites. Levels are thermodynamic. Stable charges, structures and unlabelled values are HSE06's. A level at or just beyond an edge is of a localised state, and may lie inside the real gap, above all where HSE06's is too narrow. Another functional's values are for the same charges, from its own valence band, and may lie outside its own gap. They're left out where no such state was obtained in it, or its lowest isn't counted. A state isn't counted if a carrier has over 30% of its weight spread on the far half of the atoms, so shallow, hydrogen-like levels are missing, and such a donor or acceptor shows as charged across the gap. Nor is one in which the host breaks down at an extreme charge, by joining its anions with more holes than the parts bring or by further atoms leaving their sites, though most that have a milder charge's shape do count, as do most pairs with v_O at +2. Such states weren't searched in full. A state's energy is its cell's less the perfect cell's, with its electrons exchanged at the valence band's top and no reservoir for its atoms. Its nearest atoms are in Å from its middle. An atom's moment is the spin in its share of the cell, which can be a neighbour's dangling bond's. A small v is a vacancy.", "notes_with_values_in_HSE06_unless_they_name_another_method": [], "band_gap_eV": {"HSE06": 3.74, "PBE0": 4.47, "r2SCAN": 2.52}, "binding_energies": {"at_fixed_charge": [{"reaction": "Al_Ge(-1) + F_O(+1) → Al_Ge–F_O(0)", "binding_eV": {"HSE06": 0.69, "PBE0": 0.69, "r2SCAN": 0.69, "r2SCAN_in_the_large_cell": 0.67}}], "by_fermi_level_in_HSE06": [{"fermi_level": "the valence band's top", "reaction": "Al_Ge(0) + F_O(+1) + e⁻ → Al_Ge–F_O(0)", "binding_eV": {"HSE06": 0.46}}, {"fermi_level": "mid-gap", "reaction": "Al_Ge(-1) + F_O(+1) → Al_Ge–F_O(0)", "binding_eV": {"HSE06": 0.69}}, {"fermi_level": "the conduction band's bottom", "reaction": "Al_Ge(-1) + F_O(+1) → Al_Ge–F_O(0)", "binding_eV": {"HSE06": 0.69}}], "between_neutral_defects_in_HSE06": {"binding_eV": {"HSE06": 4.19}, "with_their_carriers_in_the_crystal": ["F_O(+1)"]}, "further_apart_in_r2SCAN": {"charge": 0, "about": "Some pairings beyond nearest neighbours, on the nearest pair's kinds of site, each relaxed once at its spin, with no search. A negative energy means that it's bound more strongly.", "pairings": [{"sites_apart_Å": 3.35, "energy_above_the_nearest_pair_eV": {"r2SCAN": 0.39}}, {"sites_apart_Å": 3.45, "energy_above_the_nearest_pair_eV": {"r2SCAN": 0.39}}, {"sites_apart_Å": 3.93, "energy_above_the_nearest_pair_eV": {"r2SCAN": 0.44}}, {"sites_apart_Å": 4.33, "energy_above_the_nearest_pair_eV": {"r2SCAN": 0.37}}, {"sites_apart_Å": 4.41, "energy_above_the_nearest_pair_eV": {"r2SCAN": 0.42}}]}}, "stable_charges_in_HSE06": [0], "charge_transition_levels": [], "parts_alone": {"Al_Ge": {"stable_charges_in_HSE06": [0, -1], "charge_transition_levels": [{"transition": "(0/-1)", "above_valence_band_eV": {"HSE06": 0.24, "PBE0": 0.63}, "below_conduction_band_in_HSE06_eV": 3.5}]}, "F_O": {"stable_charges_in_HSE06": [1], "charge_transition_levels": []}}, "states": [{"method": "HSE06", "charge": 1, "stable_for_fermi_levels_eV": null, "net_spin_μB": 1, "structure": "One F lies on a 3-fold site of O, with 1 Al at 1.95 Å, 2 Ge at 2.01 to 2.10 Å and 1 O at 2.40 Å. One Al lies on a 6-fold site of Ge, with 5 O at 1.82 to 1.97 Å and 1 F at 1.95 Å. Those two atoms are 1.95 Å apart. Its largest moments, in μB, are 0.82 on O.", "energy_eV": {"HSE06": 3512.973}, "of_which_Kumagai_Oba_correction_eV": 0.046}, {"method": "HSE06", "charge": 0, "stable_for_fermi_levels_eV": [0.0, 3.74], "net_spin_μB": 0, "structure": "One F lies on a 3-fold site of O, with 1 Al at 1.95 Å, 2 Ge at 2.01 to 2.09 Å and 1 O at 2.40 Å. One Al lies on a 6-fold site of Ge, with 5 O at 1.83 to 1.91 Å and 1 F at 1.95 Å. Those two atoms are 1.95 Å apart.", "energy_eV": {"HSE06": 3512.953}, "of_which_Kumagai_Oba_correction_eV": 0, "nearest_atoms": ["F -0.45 0.45 0.74", "Al 0.45 -0.45 -0.74", "O 1.27 -1.27 -2.15", "O 1.24 -1.24 0.77", "O -0.45 0.45 -2.11", "O 1.74 0.95 -0.67", "O -0.95 -1.74 -0.67", "Ge 0.49 -0.49 2.25", "Ge -1.93 1.93 0.75"], "next_state_found": {"method": "HSE06", "higher_by_eV": {"HSE06": 0.15}, "net_spin_μB": 0, "structure": "One F lies on a 3-fold site of O, with 2 Ge at 2.01 Å, 1 Al at 2.04 Å and 1 O at 2.40 Å. One Al lies on a 6-fold site of Ge, with 5 O at 1.82 to 1.87 Å and 1 F at 2.04 Å. Those two atoms are 2.04 Å apart."}}], "search": {"charges_tried": [-2, -1, 0, 1, 2], "r2SCAN_relaxations_in_the_small_cell": 233, "r2SCAN_relaxations_in_the_main_cell": 6, "HSE06_relaxations": 10}, "host_crystal": {"lattice": "relaxed in r²SCAN", "primitive_cell_Å": ["0.0000 0.0000 2.8698", "4.4105 0.0000 0.0000", "0.0000 4.4105 0.0000"], "atoms_Å": ["Ge 0.0000 0.0000 0.0000", "Ge 2.2052 2.2052 1.4349", "O 1.3496 1.3496 0.0000", "O 3.0609 3.0609 0.0000", "O 0.8556 3.5549 1.4349", "O 3.5549 0.8556 1.4349"], "static_permittivity_in_r2SCAN_xx_yy_zz": [14.1, 14.1, 10.4], "supercells": {"small": {"atoms": 84, "nearest_image_Å": 9.7}, "main": {"atoms": 144, "nearest_image_Å": 12.3, "matrix": [[3, 0, 2], [-3, 2, 0], [-3, 0, 2]], "k_point": [0.23, -0.23, 0.25]}, "large": {"atoms": 360, "nearest_image_Å": 16.4}}}, "run_times": ["search of many r²SCAN relaxations, four at a time, in the small cell, 8 runs (84 atoms): 650 to 1,281 s each on 16 vCPUs (AMD EPYC, Intel Xeon).", "r²SCAN relaxation, in the main cell, 12 runs: 38 to 121 s each on 8 vCPUs (AMD EPYC).", "HSE06 band edges, in the primitive cell (6 atoms): 9 s on 32 vCPUs (AMD EPYC).", "r²SCAN band edges, in the primitive cell, 2 runs (6 atoms): 5 to 11 s each on 32 vCPUs (AMD EPYC).", "HSE06 relaxation, in the main cell, 11 runs: 5 to 22 s each on one H100.", "r²SCAN relaxation, in the large cell, 2 runs: 5 to 6 s each on one H100.", "PBE0 relaxation, in the main cell, 3 runs: 5 to 10 s each on one H100.", "PBE0 band edges, in the primitive cell (6 atoms): 12 s on 32 vCPUs (AMD EPYC)."]}